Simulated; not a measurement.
{"material": "amorphous HfTiO₄ on InGaAs₂", "family": "amorphous insulators on silicon, germanium and other cubic channels", "design": {"channel": "InGaAs2", "host": "Ti", "guest": "Hf", "share": 0.5, "nitrogen": 0}, "what": "one periodic stack of amorphous HfTiO₄ and InGaAs₂(001), with two interfaces", "formula": "Ga24Hf23In24Ti23As40O104", "method": "A stack is periodic, with two abrupt interfaces on InGaAs₂(001), and has no native oxide, interlayer, hydrogen or fixed charge. Both of the channel's faces end in Ga and In. The insulator has just enough extra anions to take the electrons of the faces' cut bonds. The channel is an unstrained, ordered cell of eight atoms, and not a random alloy. The insulator was melted and quenched between the faces by the learned potential PET-MAD, with every mass set to 25 u, under restraints that keep the channel whole, its back bonds free of anions, the anions apart and the film unpolarised. Then r²SCAN relaxed it for up to about eight steps at one k-point, with the channel's inner planes held, and lined up the two sides by the potentials at their atoms. The insulator's edges are medians over 6 cells of the glass alone, which PET-MAD quenched and r²SCAN relaxed. They are from PBE0 with 1/ε∞ of exact exchange, in one snapshot of PET-MAD's zero-point and 300 K vibrations. The channel's edges are HSE06's at r²SCAN's lattice, with the valence edge raised as spin–orbit coupling raises r²SCAN's. The code is our DFT code, but for the channel's lattice and spin–orbit shift and the glass's ε∞, which are VASP's.", "check_against_measurements": {"summary": "This method failed its check, against internal photoemission from one group on 12 channels and photoemission from seven groups on silicon. Between channels, a change in the insulator's conduction edge over the channel's valence edge was 0.68 eV off (root mean square), where 0.5 was allowed and predicting no change gives 0.70. A change of insulator was 0.69 eV off for electrons, against 0.64, and 0.87 for holes, against 0.92. Without silica, both were about twice as far off as predicting no change. Against internal photoemission, the conduction edges of insulators other than silica lay 0.5 eV too low on silicon, on average, and 0.5 eV too high on germanium. Barriers for holes were 0.7 eV too high on average, and Al₂O₃'s and HfO₂'s on silicon 0.9 to 2.3 eV too high. Nine of the alloy channels weren't compared, SiGe among them. The channel's gap, which the barrier for electrons subtracts, is unchecked, as are the density, the permittivity and the bonds.", "properties": {}}, "caveats": ["The potential feels no long-range field, and it sets where the ions near the interface end up, and so the interface's dipole. Melting eight pairs again in r²SCAN moved their mean barriers by up to 0.7 eV, and the standard errors leave that out.", "A stack has a gap if r²SCAN gives it over 0.3 eV at its one k-point. The others are averaged in, and the mean is unsound if they are the majority.", "By our own rule, a cell is partly crystallised if its cations' strongest Bragg peak is over half a perfect crystal's. Glassy ones have 0.15 to 0.4 of it, and some lie between.", "The hybrid's gaps of these glasses can miss those of real films by about 2 eV either way. Silica's is 9.9 eV against a measured 8.9 (Afanas'ev and Stesmans, 2000)."], "against_photoemission": "This very pair wasn't compared. In the check's HfO₂ on InGaAs₂, the insulator's conduction edge over the channel's valence edge is within 0.1 eV of one group's measured value, and the barrier for holes is 0.55 eV above what follows from that group's gap of the insulator. This design may miss by another amount.", "this_stack": {"electron_barrier_ev": 2.135, "hole_barrier_ev": 2.476, "r2scan_gap_at_one_k_point_ev": 1.523}, "mean_of_all_stacks": {"electron_barrier_ev": 1.813, "hole_barrier_ev": 2.796, "percent_with_a_gap": 100.0}, "partly_crystallised": false, "strongest_bragg_peak_of_the_cations": 0.284, "mean_atom_of_the_channel_faces": {"bonds_to_insulator_anions": 2.125, "bonds_to_insulator_cations": 0.0, "bonds_along_the_face": 0.0, "share_with_under_four_bonds": 0.0}, "largest_force_left_ev_angstrom": 0.204, "quench_ps": 14.1, "structure_from_learned_potential": {"lattice_angstrom": [[11.782, 0.0, 0.0], [0.0, 11.782, 0.0], [0.0, 0.0, 31.345]], "sites_fractional": [["Ga", 0.9792, 0.0, 0.4737], ["In", 0.2649, 0.2541, 0.4685], ["Ga", 0.9933, 0.4881, 0.468], ["In", 0.2583, 0.7834, 0.4813], ["Ga", 0.468, 0.0018, 0.4571], ["In", 0.7705, 0.2677, 0.4702], ["Ga", 0.4944, 0.5032, 0.4736], ["In", 0.7346, 0.7391, 0.4669], ["As", 0.1135, 0.367, 0.4237], ["As", 0.3742, 0.1351, 0.4125], ["As", 0.1048, 0.8728, 0.4288], ["As", 0.3754, 0.6357, 0.4302], ["As", 0.6126, 0.3757, 0.4264], ["As", 0.8853, 0.1286, 0.4224], ["As", 0.609, 0.8776, 0.4228], ["As", 0.8847, 0.6248, 0.4236], ["Ga", 0.0007, 0.248, 0.375], ["In", 0.2373, 0.9901, 0.3759], ["Ga", 0.0006, 0.7493, 0.3771], ["In", 0.2498, 0.5031, 0.3791], ["Ga", 0.5067, 0.2567, 0.3744], ["In", 0.7494, 0.0024, 0.3763], ["Ga", 0.4944, 0.7468, 0.3773], ["In", 0.747, 0.4978, 0.3771], ["As", 0.1151, 0.125, 0.3289], ["As", 0.385, 0.375, 0.3289], ["As", 0.1151, 0.625, 0.3289], ["As", 0.385, 0.875, 0.3289], ["As", 0.6151, 0.125, 0.3289], ["As", 0.885, 0.375, 0.3289], ["As", 0.6151, 0.625, 0.3289], ["As", 0.885, 0.875, 0.3289], ["Ga", 0.0, 0.0, 0.2819], ["In", 0.25, 0.25, 0.2819], ["Ga", 0.0, 0.5, 0.2819], ["In", 0.25, 0.75, 0.2819], ["Ga", 0.5, 0.0, 0.2819], ["In", 0.75, 0.25, 0.2819], ["Ga", 0.5, 0.5, 0.2819], ["In", 0.75, 0.75, 0.2819], ["As", 0.1151, 0.375, 0.2349], ["As", 0.385, 0.125, 0.2349], ["As", 0.1151, 0.875, 0.2349], ["As", 0.385, 0.625, 0.2349], ["As", 0.6151, 0.375, 0.2349], ["As", 0.885, 0.125, 0.2349], ["As", 0.6151, 0.875, 0.2349], ["As", 0.885, 0.625, 0.2349], ["Ga", 0.0, 0.25, 0.1879], ["In", 0.25, 0.0, 0.1879], ["Ga", 0.0, 0.75, 0.1879], ["In", 0.25, 0.5, 0.1879], ["Ga", 0.5, 0.25, 0.1879], ["In", 0.75, 0.0, 0.1879], ["Ga", 0.5, 0.75, 0.1879], ["In", 0.75, 0.5, 0.1879], ["As", 0.1151, 0.125, 0.141], ["As", 0.385, 0.375, 0.141], ["As", 0.1151, 0.625, 0.141], ["As", 0.385, 0.875, 0.141], ["As", 0.6151, 0.125, 0.141], ["As", 0.885, 0.375, 0.141], ["As", 0.6151, 0.625, 0.141], ["As", 0.885, 0.875, 0.141], ["Ga", 0.0034, 0.9967, 0.0933], ["In", 0.2596, 0.2415, 0.0941], ["Ga", 0.008, 0.4921, 0.0938], ["In", 0.249, 0.7515, 0.0932], ["Ga", 0.5016, 0.9956, 0.0943], ["In", 0.7481, 0.2543, 0.0948], ["Ga", 0.4961, 0.5092, 0.0937], ["In", 0.7588, 0.7387, 0.0914], ["As", 0.1455, 0.3817, 0.047], ["As", 0.3815, 0.1091, 0.0436], ["As", 0.1132, 0.862, 0.0416], ["As", 0.3909, 0.6434, 0.0441], ["As", 0.6065, 0.3779, 0.0492], ["As", 0.9034, 0.1435, 0.0517], ["As", 0.6208, 0.8756, 0.0479], ["As", 0.8919, 0.5996, 0.0429], ["Ga", 0.0392, 0.2523, 0.0033], ["In", 0.2342, 0.9965, 0.9915], ["Ga", 0.0392, 0.6945, 0.9974], ["In", 0.2798, 0.5059, 0.9945], ["Ga", 0.5282, 0.2171, 0.006], ["In", 0.7633, 0.0144, 0.0138], ["Ga", 0.4867, 0.7902, 0.9958], ["In", 0.7446, 0.4758, 0.9946], ["O", 0.5546, 0.828, 0.8764], ["O", 0.3507, 0.892, 0.8617], ["Ti", 0.7974, 0.9426, 0.9136], ["O", 0.6501, 0.0173, 0.9148], ["Hf", 0.4015, 0.366, 0.5529], ["O", 0.6125, 0.4479, 0.8078], ["O", 0.0332, 0.1085, 0.6], ["O", 0.1384, 0.5911, 0.9701], ["O", 0.2698, 0.4723, 0.5735], ["O", 0.6624, 0.0196, 0.7891], ["O", 0.2757, 0.254, 0.825], ["O", 0.7885, 0.4692, 0.6463], ["Hf", 0.1257, 0.1745, 0.8179], ["O", 0.0861, 0.7984, 0.8652], ["O", 0.1508, 0.6937, 0.6214], ["O", 0.9846, 0.5475, 0.8969], ["O", 0.8475, 0.1268, 0.9255], ["O", 0.2405, 0.7289, 0.9185], ["Ti", 0.9972, 0.9814, 0.6278], ["O", 0.6188, 0.2673, 0.8738], ["Ti", 0.0086, 0.3668, 0.8987], ["O", 0.0148, 0.0641, 0.6943], ["Ti", 0.4375, 0.8647, 0.6955], ["O", 0.1443, 0.9296, 0.6483], ["O", 0.1555, 0.0097, 0.8386], ["O", 0.4164, 0.454, 0.9563], ["Hf", 0.6697, 0.3699, 0.6103], ["Hf", 0.7441, 0.4281, 0.8505], ["O", 0.2965, 0.1426, 0.669], ["O", 0.8603, 0.3516, 0.8881], ["Ti", 0.8428, 0.6588, 0.8068], ["Ti", 0.0946, 0.6162, 0.6711], ["O", 0.3734, 0.8625, 0.6376], ["O", 0.582, 0.8731, 0.6522], ["O", 0.8352, 0.9497, 0.6299], ["O", 0.5635, 0.28, 0.5619], ["O", 0.2832, 0.1972, 0.5345], ["Hf", 0.485, 0.9586, 0.9067], ["O", 0.3709, 0.3646, 0.6917], ["Hf", 0.7445, 0.827, 0.6621], ["O", 0.6791, 0.362, 0.9499], ["O", 0.122, 0.8555, 0.7785], ["O", 0.8185, 0.3043, 0.5833], ["Hf", 0.7891, 0.5364, 0.7081], ["O", 0.5021, 0.237, 0.9479], ["Ti", 0.4899, 0.4921, 0.8363], ["O", 0.7644, 0.6161, 0.86], ["O", 0.4112, 0.0595, 0.7972], ["Hf", 0.1958, 0.0418, 0.6978], ["O", 0.4972, 0.5027, 0.5352], ["O", 0.4672, 0.057, 0.5869], ["O", 0.0628, 0.1913, 0.8829], ["Hf", 0.1477, 0.5837, 0.565], ["Hf", 0.0143, 0.0749, 0.9217], ["O", 0.3707, 0.3139, 0.6145], ["Ti", 0.5149, 0.3811, 0.9243], ["O", 0.3166, 0.7707, 0.7954], ["O", 0.9311, 0.9601, 0.8803], ["O", 0.1613, 0.9645, 0.93], ["Hf", 0.6933, 0.1997, 0.9269], ["Ti", 0.2078, 0.8558, 0.8913], ["O", 0.3078, 0.9271, 0.7239], ["O", 0.095, 0.1218, 0.9781], ["O", 0.5632, 0.223, 0.7868], ["Ti", 0.9358, 0.1199, 0.7418], ["O", 0.0531, 0.2991, 0.5541], ["O", 0.7845, 0.8719, 0.7189], ["O", 0.9922, 0.7, 0.7999], ["O", 0.1563, 0.4794, 0.6584], ["O", 0.9502, 0.0288, 0.7874], ["O", 0.8549, 0.9351, 0.9652], ["Hf", 0.989, 0.884, 0.8205], ["O", 0.0819, 0.5511, 0.5091], ["O", 0.6206, 0.6077, 0.4858], ["Ti", 0.8723, 0.6594, 0.9142], ["O", 0.1895, 0.0864, 0.7619], ["Ti", 0.5163, 0.9028, 0.5961], ["Ti", 0.6031, 0.1236, 0.548], ["Hf", 0.6217, 0.6757, 0.9008], ["Hf", 0.9867, 0.4084, 0.78], ["Hf", 0.2335, 0.847, 0.5995], ["O", 0.7729, 0.5224, 0.5658], ["O", 0.5606, 0.7699, 0.7951], ["O", 0.9966, 0.883, 0.5838], ["Hf", 0.161, 0.6808, 0.7843], ["O", 0.4718, 0.6389, 0.8603], ["O", 0.6957, 0.4075, 0.7268], ["O", 0.5491, 0.7326, 0.5888], ["O", 0.4374, 0.1021, 0.8823], ["O", 0.6632, 0.1459, 0.9899], ["O", 0.5851, 0.5189, 0.6106], ["O", 0.7374, 0.7512, 0.5322], ["Hf", 0.69, 0.8651, 0.7714], ["O", 0.7672, 0.7893, 0.9056], ["O", 0.4987, 0.0857, 0.5072], ["O", 0.5817, 0.2795, 0.6488], ["O", 0.15, 0.6668, 0.72], ["O", 0.3792, 0.3767, 0.4886], ["O", 0.4221, 0.3722, 0.87], ["O", 0.4143, 0.9086, 0.9628], ["Hf", 0.5247, 0.6521, 0.6459], ["Hf", 0.4536, 0.2146, 0.8384], ["O", 0.7998, 0.3142, 0.8027], ["Hf", 0.2274, 0.4378, 0.8353], ["O", 0.6833, 0.6628, 0.6749], ["O", 0.1343, 0.4966, 0.7817], ["O", 0.0718, 0.3504, 0.8366], ["Ti", 0.3054, 0.4385, 0.6456], ["O", 0.6559, 0.9607, 0.5695], ["O", 0.3383, 0.949, 0.4868], ["Ti", 0.8584, 0.5839, 0.6145], ["O", 0.2142, 0.7368, 0.5444], ["O", 0.766, 0.5931, 0.9449], ["O", 0.7949, 0.1798, 0.7339], ["O", 0.0706, 0.0968, 0.5057], ["O", 0.456, 0.7209, 0.7012], ["Ti", 0.4477, 0.7708, 0.8314], ["O", 0.7665, 0.6518, 0.7583], ["O", 0.8767, 0.9252, 0.5065], ["O", 0.8797, 0.5024, 0.8147], ["O", 0.4992, 0.1444, 0.7105], ["O", 0.9876, 0.5211, 0.5884], ["O", 0.9338, 0.4694, 0.7262], ["O", 0.2191, 0.0043, 0.5684], ["O", 0.0024, 0.3299, 0.9539], ["O", 0.1948, 0.6077, 0.8467], ["O", 0.1801, 0.4523, 0.9007], ["O", 0.808, 0.7353, 0.6075], ["O", 0.3676, 0.4895, 0.803], ["Ti", 0.9238, 0.3836, 0.5571], ["Ti", 0.4322, 0.2379, 0.6694], ["O", 0.9344, 0.6298, 0.6666], ["O", 0.9768, 0.7309, 0.9452], ["O", 0.3793, 0.5685, 0.6439], ["Hf", 0.6324, 0.6126, 0.5512], ["Hf", 0.2667, 0.9485, 0.7924], ["O", 0.3913, 0.8749, 0.5598], ["Ti", 0.1203, 0.1545, 0.5539], ["Ti", 0.7007, 0.2853, 0.7615], ["Hf", 0.8231, 0.8768, 0.5636], ["O", 0.8872, 0.3913, 0.4981], ["O", 0.5439, 0.9237, 0.7336], ["O", 0.5554, 0.7053, 0.9555], ["O", 0.8212, 0.8245, 0.8141], ["Ti", 0.5321, 0.0711, 0.7599], ["O", 0.0212, 0.2386, 0.7671], ["O", 0.6013, 0.496, 0.8902], ["Ti", 0.1377, 0.6045, 0.9044], ["Ti", 0.3579, 0.0272, 0.5425], ["O", 0.7225, 0.1542, 0.5176]]}, "structure_after_r2scan": {"lattice_angstrom": [[11.782, 0.0, 0.0], [0.0, 11.782, 0.0], [0.0, 0.0, 31.345]], "sites_fractional": [["Ga", 0.9765, 0.0011, 0.4728], ["In", 0.2636, 0.2558, 0.4675], ["Ga", 0.9919, 0.4885, 0.4681], ["In", 0.2583, 0.7851, 0.4811], ["Ga", 0.4673, 0.0038, 0.4563], ["In", 0.7697, 0.269, 0.4709], ["Ga", 0.4933, 0.5033, 0.4731], ["In", 0.732, 0.7392, 0.466], ["As", 0.1116, 0.3675, 0.4234], ["As", 0.3726, 0.1361, 0.4117], ["As", 0.1029, 0.8721, 0.4289], ["As", 0.3747, 0.6376, 0.4299], ["As", 0.6119, 0.3747, 0.4265], ["As", 0.8837, 0.1313, 0.4221], ["As", 0.6069, 0.8785, 0.4226], ["As", 0.8844, 0.6261, 0.4237], ["Ga", 1.0, 0.248, 0.3746], ["In", 0.236, 0.9889, 0.3763], ["Ga", 1.0, 0.7494, 0.3768], ["In", 0.2496, 0.5033, 0.3794], ["Ga", 0.5068, 0.2563, 0.3742], ["In", 0.7493, 0.0025, 0.3766], ["Ga", 0.4941, 0.747, 0.377], ["In", 0.7471, 0.4976, 0.3775], ["As", 0.1151, 0.125, 0.3289], ["As", 0.385, 0.375, 0.3289], ["As", 0.1151, 0.625, 0.3289], ["As", 0.385, 0.875, 0.3289], ["As", 0.6151, 0.125, 0.3289], ["As", 0.885, 0.375, 0.3289], ["As", 0.6151, 0.625, 0.3289], ["As", 0.885, 0.875, 0.3289], ["Ga", 0.0, 0.0, 0.2819], ["In", 0.25, 0.25, 0.2819], ["Ga", 0.0, 0.5, 0.2819], ["In", 0.25, 0.75, 0.2819], ["Ga", 0.5, 0.0, 0.2819], ["In", 0.75, 0.25, 0.2819], ["Ga", 0.5, 0.5, 0.2819], ["In", 0.75, 0.75, 0.2819], ["As", 0.1151, 0.375, 0.2349], ["As", 0.385, 0.125, 0.2349], ["As", 0.1151, 0.875, 0.2349], ["As", 0.385, 0.625, 0.2349], ["As", 0.6151, 0.375, 0.2349], ["As", 0.885, 0.125, 0.2349], ["As", 0.6151, 0.875, 0.2349], ["As", 0.885, 0.625, 0.2349], ["Ga", 0.0, 0.25, 0.1879], ["In", 0.25, 0.0, 0.1879], ["Ga", 0.0, 0.75, 0.1879], ["In", 0.25, 0.5, 0.1879], ["Ga", 0.5, 0.25, 0.1879], ["In", 0.75, 0.0, 0.1879], ["Ga", 0.5, 0.75, 0.1879], ["In", 0.75, 0.5, 0.1879], ["As", 0.1151, 0.125, 0.141], ["As", 0.385, 0.375, 0.141], ["As", 0.1151, 0.625, 0.141], ["As", 0.385, 0.875, 0.141], ["As", 0.6151, 0.125, 0.141], ["As", 0.885, 0.375, 0.141], ["As", 0.6151, 0.625, 0.141], ["As", 0.885, 0.875, 0.141], ["Ga", 0.0057, 0.9939, 0.0936], ["In", 0.2583, 0.2434, 0.0928], ["Ga", 0.0072, 0.4905, 0.0936], ["In", 0.251, 0.7496, 0.0938], ["Ga", 0.5028, 0.9954, 0.0937], ["In", 0.7461, 0.2569, 0.0945], ["Ga", 0.4965, 0.5075, 0.093], ["In", 0.7599, 0.7363, 0.0908], ["As", 0.1413, 0.3839, 0.0441], ["As", 0.3806, 0.1059, 0.0445], ["As", 0.1159, 0.8607, 0.0435], ["As", 0.3885, 0.6406, 0.0432], ["As", 0.6083, 0.3811, 0.047], ["As", 0.9, 0.1385, 0.0534], ["As", 0.6213, 0.8725, 0.0461], ["As", 0.8871, 0.5914, 0.043], ["Ga", 0.0381, 0.2386, 0.0063], ["In", 0.2394, 0.9873, 0.9911], ["Ga", 0.036, 0.6943, 0.0022], ["In", 0.2683, 0.5161, 0.9904], ["Ga", 0.5242, 0.2188, 0.0078], ["In", 0.7616, 0.0141, 0.0113], ["Ga", 0.4803, 0.7893, 0.9953], ["In", 0.74, 0.477, 0.9882], ["O", 0.5455, 0.8256, 0.8744], ["O", 0.3479, 0.8918, 0.858], ["Ti", 0.7979, 0.9694, 0.9058], ["O", 0.6337, 0.0162, 0.914], ["Hf", 0.4007, 0.3656, 0.5521], ["O", 0.6175, 0.4392, 0.8093], ["O", 0.0291, 0.1125, 0.5988], ["O", 0.1267, 0.6038, 0.9661], ["O", 0.2705, 0.475, 0.5722], ["O", 0.6611, 0.0223, 0.7892], ["O", 0.2654, 0.2504, 0.8242], ["O", 0.7844, 0.472, 0.6467], ["Hf", 0.1132, 0.1654, 0.8137], ["O", 0.0927, 0.7967, 0.8617], ["O", 0.1474, 0.6972, 0.6205], ["O", 0.9764, 0.6306, 0.8933], ["O", 0.8193, 0.1355, 0.9063], ["O", 0.2334, 0.7465, 0.9173], ["Ti", 0.9931, 0.9845, 0.6259], ["O", 0.5832, 0.2577, 0.8755], ["Ti", 0.0201, 0.3355, 0.8949], ["O", 0.0086, 0.0699, 0.6942], ["Ti", 0.4378, 0.8713, 0.6937], ["O", 0.139, 0.9329, 0.6471], ["O", 0.1571, 0.0014, 0.8362], ["O", 0.4035, 0.4615, 0.9523], ["Hf", 0.6677, 0.3719, 0.6104], ["Hf", 0.7532, 0.4526, 0.8522], ["O", 0.2917, 0.1445, 0.6674], ["O", 0.8809, 0.3893, 0.8889], ["Ti", 0.8404, 0.6727, 0.8063], ["Ti", 0.0915, 0.6183, 0.6696], ["O", 0.3704, 0.8654, 0.6355], ["O", 0.5789, 0.8766, 0.6504], ["O", 0.8314, 0.9529, 0.6274], ["O", 0.563, 0.28, 0.5619], ["O", 0.2817, 0.1979, 0.5334], ["Hf", 0.4746, 0.9549, 0.9056], ["O", 0.3629, 0.3664, 0.6908], ["Hf", 0.7414, 0.8319, 0.6605], ["O", 0.6767, 0.3591, 0.945], ["O", 0.1223, 0.8582, 0.7747], ["O", 0.8182, 0.3069, 0.5833], ["Hf", 0.7852, 0.5421, 0.7081], ["O", 0.4889, 0.2443, 0.9511], ["Ti", 0.4853, 0.4855, 0.8337], ["O", 0.7428, 0.6319, 0.8538], ["O", 0.4113, 0.0602, 0.7963], ["Hf", 0.1906, 0.0451, 0.6964], ["O", 0.4976, 0.5013, 0.5347], ["O", 0.4621, 0.0583, 0.5855], ["O", 0.0566, 0.1752, 0.8789], ["Hf", 0.1463, 0.5844, 0.5649], ["Hf", 0.0072, 0.0845, 0.9294], ["O", 0.3684, 0.3162, 0.6137], ["Ti", 0.5019, 0.382, 0.9218], ["O", 0.3143, 0.7689, 0.7921], ["O", 0.9365, 0.9615, 0.8788], ["O", 0.1528, 0.975, 0.9282], ["Hf", 0.6686, 0.1942, 0.9252], ["Ti", 0.2035, 0.875, 0.8875], ["O", 0.3058, 0.9306, 0.7211], ["O", 0.1048, 0.1087, 0.9852], ["O", 0.5587, 0.2266, 0.788], ["Ti", 0.9292, 0.1286, 0.7409], ["O", 0.053, 0.3021, 0.5532], ["O", 0.7822, 0.88, 0.7165], ["O", 0.9917, 0.7108, 0.7979], ["O", 0.1511, 0.4819, 0.6547], ["O", 0.9638, 0.0464, 0.7895], ["O", 0.8693, 0.9829, 0.9578], ["Hf", 0.9934, 0.8908, 0.8183], ["O", 0.0809, 0.5505, 0.5092], ["O", 0.6168, 0.6101, 0.4854], ["Ti", 0.8629, 0.7018, 0.9229], ["O", 0.19, 0.0875, 0.7603], ["Ti", 0.5091, 0.9044, 0.5948], ["Ti", 0.6021, 0.123, 0.5476], ["Hf", 0.6142, 0.6762, 0.8991], ["Hf", 0.9747, 0.4102, 0.7803], ["Hf", 0.2277, 0.8499, 0.5983], ["O", 0.7689, 0.5238, 0.5658], ["O", 0.5579, 0.7751, 0.7923], ["O", 0.9948, 0.8858, 0.5821], ["Hf", 0.1578, 0.6822, 0.7829], ["O", 0.47, 0.6343, 0.8556], ["O", 0.6913, 0.4158, 0.7289], ["O", 0.5447, 0.7341, 0.5879], ["O", 0.4157, 0.0974, 0.8837], ["O", 0.6569, 0.1446, 0.9895], ["O", 0.5818, 0.5206, 0.6103], ["O", 0.7345, 0.752, 0.5314], ["Hf", 0.687, 0.8703, 0.7692], ["O", 0.7558, 0.8103, 0.9066], ["O", 0.498, 0.0875, 0.5061], ["O", 0.5784, 0.2852, 0.6493], ["O", 0.1473, 0.6639, 0.7192], ["O", 0.3781, 0.3776, 0.4877], ["O", 0.4051, 0.3759, 0.8693], ["O", 0.4041, 0.909, 0.9628], ["Hf", 0.5218, 0.6551, 0.645], ["Hf", 0.4382, 0.2088, 0.839], ["O", 0.8082, 0.3316, 0.8056], ["Hf", 0.2188, 0.4309, 0.8341], ["O", 0.6813, 0.6674, 0.6735], ["O", 0.125, 0.4979, 0.7838], ["O", 0.0643, 0.3362, 0.8329], ["Ti", 0.3017, 0.441, 0.6442], ["O", 0.6522, 0.963, 0.5684], ["O", 0.3366, 0.9511, 0.4856], ["Ti", 0.8549, 0.5862, 0.614], ["O", 0.2103, 0.7383, 0.5438], ["O", 0.754, 0.6012, 0.9407], ["O", 0.7875, 0.192, 0.7389], ["O", 0.067, 0.0985, 0.5049], ["O", 0.4555, 0.7277, 0.7], ["Ti", 0.4453, 0.7688, 0.8285], ["O", 0.7666, 0.6616, 0.757], ["O", 0.873, 0.9257, 0.505], ["O", 0.8851, 0.5209, 0.8162], ["O", 0.4925, 0.1487, 0.71], ["O", 0.9844, 0.5234, 0.5876], ["O", 0.9286, 0.474, 0.7264], ["O", 0.2156, 0.0069, 0.5671], ["O", 0.993, 0.262, 0.9494], ["O", 0.2037, 0.6058, 0.8466], ["O", 0.1385, 0.4463, 0.8968], ["O", 0.8073, 0.7377, 0.6065], ["O", 0.3634, 0.4781, 0.8006], ["Ti", 0.9234, 0.3857, 0.5569], ["Ti", 0.4272, 0.2412, 0.6686], ["O", 0.932, 0.6322, 0.6659], ["O", 0.9393, 0.7628, 0.9646], ["O", 0.3763, 0.5708, 0.6439], ["Hf", 0.6292, 0.614, 0.5508], ["Hf", 0.2689, 0.9467, 0.789], ["O", 0.3873, 0.8762, 0.5577], ["Ti", 0.1177, 0.156, 0.5529], ["Ti", 0.6951, 0.3018, 0.7674], ["Hf", 0.8187, 0.8791, 0.562], ["O", 0.8853, 0.3932, 0.498], ["O", 0.5445, 0.9315, 0.7314], ["O", 0.5436, 0.7081, 0.9533], ["O", 0.8221, 0.8387, 0.8116], ["Ti", 0.533, 0.0795, 0.7595], ["O", 0.0182, 0.2451, 0.7612], ["O", 0.5948, 0.4953, 0.8894], ["Ti", 0.1303, 0.6344, 0.8983], ["Ti", 0.3542, 0.0303, 0.5408], ["O", 0.7226, 0.154, 0.5176]]}, "definitions": "The barrier for holes is the channel's valence edge less the insulator's, and that for electrons is the insulator's conduction edge less the channel's. By our own rule, the glass's valence edge passes over one filled level for every 20 anions, which in oxides usually puts it 0.2 to 0.7 eV under the highest, and with nitrogen can put it further. Its conduction edge passes over up to as many empty levels that are spread over fewer than ten atoms.", "run_times": ["r²SCAN and HSE06 on the channel's crystal in our DFT code (8 atoms): 279 s on 16 vCPUs (AMD EPYC).", "melt, quench and vibrations of the glass with PET-MAD, 6 runs (102 atoms): 2,140 to 2,190 s each on 4 vCPUs (AMD EPYC).", "r²SCAN relaxation of the glass in our DFT code, 6 runs (102 atoms): 198 to 529 s each on 16 vCPUs (AMD EPYC, Intel Xeon).", "levels of the glass in our DFT code, once with HSE06 and twice with dielectric-dependent PBE0, 6 runs (102 atoms): 435 to 1,007 s each on 16 vCPUs (AMD EPYC, Intel Xeon).", "melt and quench of the insulator on the channel with PET-MAD, 10 runs (238 atoms): 648 to 1,437 s each on 16 vCPUs (AMD EPYC, Intel Xeon).", "r²SCAN relaxation of the stack in our DFT code, 10 runs (238 atoms): 270 to 818 s each on 16 vCPUs (AMD EPYC, Intel Xeon)."]}